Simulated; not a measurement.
{"material": "Ba(110) on W₂C(111) (ζ-Fe₂N structure)", "family": "metal films on conducting carbides and nitrides", "design": {"metal": "Ba(110)", "substrate": "W2C(111)"}, "interface": "Ba(110) on W₂C(111) (ζ-Fe₂N structure)", "metal_structure": "bcc", "model": "A clean film on a clean face, at 0 K. It is strained to a common cell with at least six of its atoms to a layer, and never to a smaller one or a multiple of that, even where the two lattices match, so it usually meets the face at many different sites. The work of adhesion is the work to part them, or twice the metal's surface energy if that is less. The contact angle follows from it by the Young–Dupré equation.", "method": "r²SCAN+rVV10 with PAW at 450 eV, in the DFT code. The learned potential PET-MAD searched for the face's reconstruction and the film's placing, and DFT relaxed the lowest that it found, with the ceramic's lower half held and the film's outer layers rigid. There is no dipole correction. Each material's crystal and surface energy, and an insulator's band edges, were calculated once beforehand, and aren't among this design's timed runs.", "check_against_measurements": {"summary": "The work of adhesion was compared with published wetting, mostly read at second hand (Samsonov 1980, Xiao 1996, Nicholas 1998, Frage 2002, and others). Nearly all is of liquid drops, whose works were divided by 0.78, the median ratio of the liquids' measured tensions to the calculated surface energies. Only six pairs on these crystals were scored, too few for a verdict. Changes between Ag, Cu, Co and Ni on TiN were 0.89 J/m² off, against 1.68 for predicting none. The one change of substrate was 2.7 J/m² off, against a single doubtful angle for Co on ZrN, so the least change is supported only for a change of metal. On TiN and TiC, Ag, Cu, Co and Sn came out 0.5 to 1.2 J/m² too high. Pairs that reacted in the laboratory or were disputed were left out, though some are allowed here, such as Co on TiC. The angle was not scored, and the height is unchecked. Those six are all on the rock salt structure. Two that were found later, Cu on Mo₂C and Ag on Ti₂SnC, were missed by 0.1 and 0.2 J/m². The second was calculated to wet fully, so its value is just twice silver's surface energy. The other structures are unchecked, as are films of Sb, Bi and compounds.", "properties": {"work of adhesion": {"bar": "missed, with an error in a change of 1.30 J/m² where at most 0.45 was allowed, on 4 independent changes where 8 were needed", "least_change_taken_as_resolved": "1.5 J/m²"}}}, "caution": "Some of these results are doubtful; see the notes after them.", "work_of_adhesion_J_per_m2": 0.8, "work_to_part_J_per_m2": 2.18, "work_to_part_before_sides_relax_J_per_m2": 2.55, "work_to_part_by_PET_MAD_J_per_m2": 1.8, "given_back_as_sides_relax_J_per_m2": {"film": 0.3, "ceramic": 0.06}, "contact_angle_degrees": 0, "metal_surface_energy_J_per_m2": 0.4, "ceramic_surface_energy_mean_of_both_faces_J_per_m2": 3.06, "first_layer_above_highest_ceramic_atom_angstrom": 1.94, "first_layer_to_nearest_ceramic_atom": {"Ba–W": {"least_angstrom": 3.34, "mean_angstrom": 3.4, "film_atoms": 8, "film_atoms_near_the_least": 8, "near_means_within_angstrom": 0.35}, "Ba–C": {"least_angstrom": 2.78, "mean_angstrom": 2.91, "film_atoms": 8, "film_atoms_near_the_least": 8, "near_means_within_angstrom": 0.35}}, "in_the_top_angstrom_of_a_cell_of_the_bare_face": "3 W and 3 C", "area_angstrom2": 147.2, "film_principal_strains": [0.0586, -0.0203], "angle_as_laid_between_film_shortest_in_plane_bond_and_face_shortest_repeat_degrees": 51.3, "k_mesh": [2, 2, 1], "crystals": ["W₂C is indexed in Pbcn, with a = 4.710 Å, b = 6.064 Å, c = 5.195 Å, as DFT relaxed it. It started from the Materials Project's entry mp-2034, which PET-MAD relaxed first."], "structure_relaxed_by_PET_MAD": {"cell_angstrom": [[-10.176, 6.997, 0.0], [-10.861, -6.997, 0.0], [0.0, 0.0, 32.112]], "elements": ["W", "W", "W", "W", "W", "W", "C", "C", "C", "C", "C", "C", "W", "W", "W", "W", "W", "W", "C", "C", "C", "C", "C", "C", "W", "W", "W", "W", "W", "W", "W", "W", "W", "W", "W", "W", "W", "W", "W", "W", "W", "W", "C", "C", "C", "C", "C", "C", "W", "W", "W", "W", "W", "W", "C", "C", "C", "C", "C", "C", "W", "W", "W", "W", "W", "W", "W", "W", "W", "W", "W", "W", "W", "W", "W", "W", "W", "W", "C", "C", "C", "C", "C", "C", "W", "W", "W", "W", "W", "W", "C", "C", "C", "C", "C", "C", "W", "W", "W", "W", "W", "W", "W", "W", "W", "W", "W", "W", "Ba", "Ba", "Ba", "Ba", "Ba", "Ba", "Ba", "Ba", "Ba", "Ba", "Ba", "Ba", "Ba", "Ba", "Ba", "Ba", "Ba", "Ba", "Ba", "Ba", "Ba", "Ba", "Ba", "Ba", "Ba", "Ba", "Ba", "Ba", "Ba", "Ba", "Ba", "Ba"], "positions_angstrom": [[-3.513, -0.291, 5.623], [-17.538, -0.291, 5.623], [-10.526, -0.291, 5.623], [-11.383, 4.711, 5.773], [-15.232, -2.286, 5.773], [-8.219, -2.286, 5.773], [-11.822, 1.266, 5.622], [-4.809, 1.266, 5.622], [-18.834, 1.266, 5.622], [-13.462, 4.571, 5.5], [-17.311, -2.426, 5.5], [-10.298, -2.426, 5.5], [-5.278, -2.539, 6.158], [-8.442, 4.457, 6.158], [-12.291, -2.539, 6.158], [-13.206, 2.601, 6.373], [-6.193, 2.601, 6.373], [-10.042, -4.396, 6.373], [-9.911, 6.001, 6.308], [-13.76, -0.995, 6.308], [-6.747, -0.995, 6.308], [-8.292, 2.38, 6.342], [-12.141, -4.617, 6.342], [-15.304, 2.38, 6.342], [-10.363, 2.369, 6.717], [-14.212, -4.628, 6.717], [-7.2, -4.628, 6.717], [-8.231, 0.372, 6.924], [-1.218, 0.372, 6.924], [-15.243, 0.372, 6.924], [-12.348, 0.063, 7.44], [-5.336, 0.063, 7.44], [-19.361, 0.063, 7.44], [-3.042, -1.857, 7.73], [-17.068, -1.857, 7.73], [-10.055, -1.857, 7.73], [-10.394, 4.931, 8.267], [-14.243, -2.066, 8.267], [-7.23, -2.066, 8.267], [-15.178, 3.022, 8.517], [-8.165, 3.022, 8.517], [-12.014, -3.974, 8.517], [-10.246, 2.855, 8.732], [-14.095, -4.141, 8.732], [-7.082, -4.141, 8.732], [-1.654, -0.592, 8.719], [-15.679, -0.592, 8.719], [-8.666, -0.592, 8.719], [-12.328, 2.727, 8.983], [-5.315, 2.727, 8.983], [-9.164, -4.27, 8.983], [-10.08, 0.824, 9.302], [-3.067, 0.824, 9.302], [-17.092, 0.824, 9.302], [-13.748, 4.201, 9.532], [-6.735, 4.201, 9.532], [-10.584, -2.795, 9.532], [-12.166, 0.703, 9.532], [-5.153, 0.703, 9.532], [-19.178, 0.703, 9.532], [-14.255, 0.569, 9.755], [-7.242, 0.563, 9.754], [-11.091, -6.431, 9.76], [-5.042, -1.361, 10.017], [-19.068, -1.36, 10.019], [-12.055, -1.361, 10.015], [-12.272, 5.322, 10.519], [-16.116, -1.676, 10.52], [-9.105, -1.676, 10.525], [-10.071, 3.487, 10.738], [-13.925, -3.515, 10.741], [-6.918, -3.509, 10.746], [-14.264, 3.174, 11.244], [-7.235, 3.174, 11.242], [-11.074, -3.823, 11.24], [-11.978, 1.256, 11.6], [-4.968, 1.258, 11.593], [-18.99, 1.258, 11.592], [-14.085, 1.072, 11.771], [-7.066, 1.076, 11.786], [-10.911, -5.915, 11.792], [-14.031, 3.926, 13.523], [-7.032, 3.868, 13.434], [-10.885, -3.126, 13.434], [-9.19, 0.926, 11.996], [-2.184, 0.93, 12.014], [-16.206, 0.928, 12.023], [-10.042, 5.99, 12.218], [-13.898, -1.014, 12.19], [-6.884, -1.02, 12.194], [-10.572, 2.386, 12.612], [-3.574, 2.38, 12.621], [-7.416, -4.609, 12.629], [-1.967, -1.036, 12.658], [-15.984, -1.034, 12.686], [-8.976, -1.02, 12.722], [-4.076, -1.255, 12.56], [-18.085, -1.265, 12.549], [-11.085, -1.263, 12.55], [-12.034, 3.872, 12.86], [-15.877, -3.119, 12.894], [-8.871, -3.108, 12.899], [-9.112, 3.685, 13.282], [-12.969, -3.313, 13.275], [-5.917, -3.351, 13.288], [-14.015, 1.892, 13.619], [-7.042, 1.829, 13.659], [-10.955, -5.162, 13.669], [-11.312, 5.854, 15.461], [-17.492, 5.853, 15.521], [-18.263, 1.375, 15.204], [-20.964, 8.35, 15.22], [-21.516, 4.035, 16.175], [-14.185, 8.419, 15.27], [-14.863, -0.716, 15.417], [-28.229, 4.007, 16.181], [-9.419, 4.06, 19.709], [-14.41, 4.166, 19.349], [-17.233, 0.491, 19.598], [-16.862, 7.726, 19.578], [-19.42, 4.117, 19.725], [-22.436, 0.728, 19.57], [-22.179, 7.465, 19.577], [-24.959, 4.061, 19.577], [-11.788, 4.165, 23.07], [-17.048, 4.165, 23.07], [-19.849, 0.667, 23.07], [-19.506, 7.664, 23.07], [-22.307, 4.165, 23.07], [-14.247, 7.664, 23.07], [-14.589, 0.667, 23.07], [-27.567, 4.165, 23.07], [-9.159, 4.165, 26.612], [-14.418, 4.165, 26.612], [-17.219, 0.667, 26.612], [-16.877, 7.664, 26.612], [-19.678, 4.165, 26.612], [-22.479, 0.667, 26.612], [-22.136, 7.664, 26.612], [-24.937, 4.165, 26.612]]}, "structure_relaxed_by_DFT": {"cell_angstrom": [[-10.176, 6.997, 0.0], [-10.861, -6.997, 0.0], [0.0, 0.0, 32.112]], "elements": ["W", "W", "W", "W", "W", "W", "C", "C", "C", "C", "C", "C", "W", "W", "W", "W", "W", "W", "C", "C", "C", "C", "C", "C", "W", "W", "W", "W", "W", "W", "W", "W", "W", "W", "W", "W", "W", "W", "W", "W", "W", "W", "C", "C", "C", "C", "C", "C", "W", "W", "W", "W", "W", "W", "C", "C", "C", "C", "C", "C", "W", "W", "W", "W", "W", "W", "W", "W", "W", "W", "W", "W", "W", "W", "W", "W", "W", "W", "C", "C", "C", "C", "C", "C", "W", "W", "W", "W", "W", "W", "C", "C", "C", "C", "C", "C", "W", "W", "W", "W", "W", "W", "W", "W", "W", "W", "W", "W", "Ba", "Ba", "Ba", "Ba", "Ba", "Ba", "Ba", "Ba", "Ba", "Ba", "Ba", "Ba", "Ba", "Ba", "Ba", "Ba", "Ba", "Ba", "Ba", "Ba", "Ba", "Ba", "Ba", "Ba", "Ba", "Ba", "Ba", "Ba", "Ba", "Ba", "Ba", "Ba"], "positions_angstrom": [[-3.513, -0.291, 5.623], [-17.538, -0.291, 5.623], [-10.526, -0.291, 5.623], [-11.383, 4.711, 5.773], [-15.232, -2.286, 5.773], [-8.219, -2.286, 5.773], [-11.822, 1.266, 5.622], [-4.809, 1.266, 5.622], [-18.834, 1.266, 5.622], [-13.462, 4.571, 5.5], [-17.311, -2.426, 5.5], [-10.298, -2.426, 5.5], [-5.278, -2.539, 6.158], [-8.442, 4.457, 6.158], [-12.291, -2.539, 6.158], [-13.206, 2.601, 6.373], [-6.193, 2.601, 6.373], [-10.042, -4.396, 6.373], [-9.911, 6.001, 6.308], [-13.76, -0.995, 6.308], [-6.747, -0.995, 6.308], [-8.292, 2.38, 6.342], [-12.141, -4.617, 6.342], [-15.304, 2.38, 6.342], [-10.363, 2.369, 6.717], [-14.212, -4.628, 6.717], [-7.2, -4.628, 6.717], [-8.231, 0.372, 6.924], [-1.218, 0.372, 6.924], [-15.243, 0.372, 6.924], [-12.348, 0.063, 7.44], [-5.336, 0.063, 7.44], [-19.361, 0.063, 7.44], [-3.042, -1.857, 7.73], [-17.068, -1.857, 7.73], [-10.055, -1.857, 7.73], [-10.394, 4.931, 8.267], [-14.243, -2.066, 8.267], [-7.23, -2.066, 8.267], [-15.178, 3.022, 8.517], [-8.165, 3.022, 8.517], [-12.014, -3.974, 8.517], [-10.246, 2.855, 8.732], [-14.095, -4.141, 8.732], [-7.082, -4.141, 8.732], [-1.654, -0.592, 8.719], [-15.679, -0.592, 8.719], [-8.666, -0.592, 8.719], [-12.328, 2.727, 8.983], [-5.315, 2.727, 8.983], [-9.164, -4.27, 8.983], [-10.08, 0.824, 9.302], [-3.067, 0.824, 9.302], [-17.092, 0.824, 9.302], [-13.748, 4.201, 9.532], [-6.735, 4.201, 9.532], [-10.584, -2.795, 9.532], [-12.166, 0.703, 9.532], [-5.153, 0.703, 9.532], [-19.178, 0.703, 9.532], [-14.254, 0.572, 9.739], [-7.241, 0.573, 9.732], [-11.088, -6.422, 9.73], [-5.037, -1.362, 10.058], [-19.057, -1.36, 10.059], [-12.048, -1.359, 10.061], [-12.262, 5.32, 10.503], [-16.109, -1.673, 10.501], [-9.099, -1.675, 10.504], [-10.073, 3.521, 10.732], [-13.922, -3.478, 10.732], [-6.911, -3.476, 10.734], [-14.265, 3.205, 11.26], [-7.233, 3.194, 11.25], [-11.084, -3.801, 11.249], [-12.009, 1.284, 11.578], [-4.996, 1.282, 11.573], [-19.016, 1.284, 11.576], [-14.098, 1.111, 11.769], [-7.085, 1.095, 11.753], [-10.932, -5.899, 11.749], [-14.05, 3.961, 13.632], [-7.062, 3.901, 13.483], [-10.91, -3.082, 13.509], [-9.202, 0.955, 11.989], [-2.188, 0.954, 11.982], [-16.211, 0.96, 11.991], [-10.053, 6.01, 12.182], [-13.911, -0.976, 12.184], [-6.89, -0.991, 12.18], [-10.59, 2.412, 12.629], [-3.58, 2.404, 12.636], [-7.416, -4.58, 12.64], [-1.999, -1.005, 12.619], [-16.023, -1.004, 12.625], [-9.011, -1.012, 12.617], [-4.123, -1.239, 12.618], [-18.14, -1.227, 12.606], [-11.133, -1.223, 12.611], [-12.079, 3.882, 12.88], [-15.908, -3.11, 12.883], [-8.906, -3.122, 12.873], [-9.133, 3.705, 13.28], [-12.988, -3.292, 13.267], [-5.94, -3.304, 13.307], [-14.028, 1.945, 13.623], [-7.022, 1.882, 13.604], [-10.889, -5.104, 13.599], [-10.992, 6.0, 15.42], [-18.134, 6.054, 15.4], [-18.135, 1.345, 15.232], [-21.143, 8.406, 15.265], [-21.534, 3.818, 16.303], [-14.205, 8.284, 15.23], [-14.82, -0.794, 15.432], [-28.187, 3.9, 16.259], [-9.317, 3.97, 19.704], [-14.506, 3.808, 16.626], [-17.406, 0.65, 19.503], [-16.7, 7.402, 19.425], [-19.75, 4.298, 19.763], [-22.591, 0.523, 19.492], [-22.445, 7.715, 19.459], [-25.024, 4.115, 19.601], [-11.894, 4.112, 23.058], [-17.153, 4.112, 23.058], [-19.954, 0.614, 23.058], [-19.612, 7.611, 23.058], [-22.413, 4.112, 23.058], [-14.352, 7.611, 23.058], [-14.695, 0.614, 23.058], [-27.672, 4.112, 23.058], [-9.264, 4.112, 26.6], [-14.524, 4.112, 26.6], [-17.324, 0.614, 26.6], [-16.982, 7.611, 26.6], [-19.783, 4.112, 26.6], [-22.584, 0.614, 26.6], [-22.241, 7.611, 26.6], [-25.042, 4.112, 26.6]]}, "work_of_adhesion_is_capped": "The calculated work to part is larger than the metal's own work of cohesion, so the work of adhesion is the latter. The work to part is the interface's, and a margin of under about 0.1 J/m² doesn't settle which would break first.", "notes_on_the_results": {"warnings": ["The first layer's atoms have moved sideways against one another by 1.5 Å in rms, so that layer has turned or rearranged under the rest of the film, and the results are for that structure. In PET-MAD this placing takes 1.80 J/m² to part, against a median of 1.80 for all 16."]}, "run_times": ["search of a film's placings with PET-MAD (140 atoms): 192 s on 16 vCPUs (AMD EPYC).", "r²SCAN+rVV10 relaxation of a slab, 6 runs (32 to 140 atoms): 15 to 2,472 s each on 16 vCPUs (AMD EPYC, Intel Xeon)."]}